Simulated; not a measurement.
{"material": "amorphous As₂₇Ge₂₅Te₄₈", "family": "selector and phase-change alloys", "design": {"base": "Te", "second": "Ge", "second_percent": 25, "third": "As", "third_percent": 27, "fourth": null, "fourth_percent": 0}, "nominal_atomic_percent": {"As": 27.0, "Ge": 25.0, "Te": 48.0}, "method": "A learned potential (a NEP) cooled 6 melts of about 100 atoms (starting temperature 1200 K) at 0.7 K/ps, under 0.3 GPa, and another, PET-MAD, annealed them. r²SCAN+rVV10 then relaxed each glass's atoms and volume at 0 K. The melts were cooled under a load, which was chosen to bring six trial glasses near their measured densities. So fast a quench leaves more disorder than a real glass has, and the composition may really crystallise or unmix. VASP then calculated the cells in r²SCAN+rVV10 at one k-point, without spin. A cell counts as relaxed if no force is over 0.15 eV/Å. A learned potential proposes how the ions follow a strain or a field, and directions in which it slides are pinned. That can leave one cell's modulus a fifth too high. The moduli are Voigt's averages, an upper bound. Neighbours are counted within 0.4 Å of the sum of their covalent radii but not across four-membered rings, and their means are over the atoms. The mean bond length averages each kind of bond's median. The formation energy is from the elements' crystals and molecules, whose runs had their own cutoff and k-meshes, with no correction. The electrons' responses are plain r²SCAN's. The spectrum is of independent electrons on a finer mesh, with the empty bands raised by HSE06's shift. Tauc's line is fitted where α is 100,000 to 400,000 per cm. The index is at 1550 nm, from that spectrum alone. The index leaves out the defects' absorption, below the Tauc gap or under 0.25 eV in r²SCAN. A nearly gapless cell's index can be a fifth from the others'.", "check_against_measurements": {"summary": "Against measurements on chalcogenide films and glasses, this method's mean error, and its root-mean-square error in a change, were: density 3% low and 4% (32 cases, and 1 with no value); Young's modulus 14% low and 20% (32 cases); index 7% high and 11% (18 cases); dielectric constant κ 4% high and 24% (8 cases, and 2 with no value); Tauc gap 22% low and 29% (27 cases). Over amorphous materials of all sorts, they were 1% high and 2% for 50 bond lengths, and 1% high and 13% for 53 coordination numbers. Between like materials the Tauc gap did no better than predicting no change. There were too few cases to judge dielectric constant κ. No formation energy or thermal conductivity was compared.", "properties": {"density": {"bar": "met", "least_change_taken_as_resolved": "10%"}, "Young's modulus": {"bar": "missed, with an error in a change of 20%, against a bar of 13% and 44% for predicting no change", "least_change_taken_as_resolved": "22%"}, "refractive index": {"bar": "missed, with an error in a change of 11%, against a bar of 3.5% and 22% for predicting no change", "least_change_taken_as_resolved": "13%"}, "mean bond length": {"bar": "missed, with an error in a change of 2.7% among films, against a bar of 2% and 22% for predicting no change", "least_change_taken_as_resolved": "4%"}, "mean coordination number": {"bar": "missed, with an error in a change of 13% (15% among films), against a bar of 10% and 69% for predicting no change", "least_change_taken_as_resolved": "17%"}}, "failed": {"Tauc gap, between like materials": "an error in a change of 29%, against a bar of 9% and 24% for predicting no change"}}, "remarks": ["Tauc's line is fitted to the cells' mean r²SCAN spectrum of independent electrons, raised by that much, where α is 100,000 to 400,000 cm⁻¹."], "density_g_per_cm3": {"mean": 5.234, "standard_error": 0.024, "cells": 6}, "youngs_modulus_gpa": {"mean": 23.506, "standard_error": 0.978, "cells": 6}, "refractive_index": {"mean": 4.215, "standard_error": 0.202, "cells": 4}, "static_dielectric_constant": {"mean": 18.56, "standard_error": 0.464, "cells": 2}, "tauc_gap_ev": {"mean": 0.629, "standard_error": 0.06, "cells": 4}, "mean_coordination": {"mean": 2.797, "standard_error": 0.009, "cells": 6}, "mean_bond_length_angstrom": {"mean": 2.609, "standard_error": 0.004, "cells": 6}, "formation_energy_ev_per_atom": {"mean": 0.071, "standard_error": 0.002, "cells": 6}, "reuss_lower_bound_on_youngs_modulus_gpa": 21.313, "neighbours": {"As": {"As": {"number": 1.235, "median_distance_angstrom": 2.491}, "Ge": {"number": 0.753, "median_distance_angstrom": 2.489}, "Te": {"number": 1.043, "median_distance_angstrom": 2.652}}, "Ge": {"As": {"number": 0.813, "median_distance_angstrom": 2.489}, "Ge": {"number": 0.387, "median_distance_angstrom": 2.492}, "Te": {"number": 2.573, "median_distance_angstrom": 2.647}}, "Te": {"As": {"number": 0.587, "median_distance_angstrom": 2.652}, "Ge": {"number": 1.34, "median_distance_angstrom": 2.647}, "Te": {"number": 0.229, "median_distance_angstrom": 2.845}}}, "spectrum": {"note": "Near and below the gap it includes the defect states that so fast a quench leaves.", "photon_energy_ev": [0.1, 0.6, 1.1, 1.6, 2.1, 2.6, 3.1, 3.6], "epsilon_2": [0.0, 0.238, 5.361, 10.099, 12.347, 13.457, 13.89, 13.787]}, "notes_on_the_results": {"remarks": ["Cell 1 gave no response to a field. Its ε∞ was very uneven or far too large, as a level in the gap can make it, and is left out.", "Cell 3 gave no response to a field. Its Born charges missed their sum rule by over 0.1 e an atom, as a stalled run's can, and it is left out.", "HSE06's highest filled and lowest empty levels at Γ, which may be a defect's, lie 0.67, 1.05, 0.81, 0.89 eV apart in the cells. It puts the six levels on each side of the gap 0.34 eV further apart, on average, than r²SCAN does.", "The cells' own indices are 4.768, 3.914, 4.187, 3.960, and those cells' mean density is 5.235 g/cm³.", "These cells' mean spectrum absorbs at the index's wavelength (α is about 20,000 cm⁻¹), so that figure is the real part."]}, "run_times": ["melt and quench on a learned NEP in LAMMPS, and an anneal on PET-MAD-S 1.6, 6 runs (96 to 104 atoms): 912 to 1,822 s each on 4 vCPUs (AMD EPYC).", "r²SCAN+rVV10 relaxation in VASP, 6 runs (96 to 104 atoms): 456 to 2,059 s each on 16 vCPUs (AMD EPYC, Intel Xeon).", "r²SCAN response to a field in VASP, 4 runs (96 to 104 atoms): 2,459 to 7,139 s each on 16 vCPUs (AMD EPYC).", "r²SCAN+rVV10 force constants in VASP, 3 runs (96 to 104 atoms): 534 to 995 s each on 16 vCPUs (AMD EPYC).", "r²SCAN+rVV10 elastic constants in VASP, 6 runs (96 to 104 atoms): 917 to 1,441 s each on 16 vCPUs (AMD EPYC, Intel Xeon).", "HSE06 levels in VASP, 4 runs (96 to 104 atoms): 227 to 378 s each on 16 vCPUs (AMD EPYC).", "r²SCAN optical spectrum in VASP, 4 runs (96 to 104 atoms): 601 to 860 s each on 16 vCPUs (AMD EPYC, Intel Xeon)."]}